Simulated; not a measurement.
{"formula": "CaV2O6", "space_group": "C2/m", "property": "formation and cohesive energy", "units": {"formation energy": "eV per atom", "cohesive energy": "eV per atom"}, "notes": ["These energies are for 0 K, without zero-point motion, and without spin–orbit coupling unless their method names it.", "The starting structure is a calculated one from the Materials Project, with 9 atoms in the primitive cell.", "The ground states with a U are in PBE+U (U = 2.4 eV on V).", "A method without structure_from relaxed the crystal itself. Its time sums all of its runs on this crystal, with any search of magnetic orders. A method with structure_from starts from that ground state, whose runs its time leaves out, and so does one with relaxed_again_from, which then relaxes the crystal by its own method. Runs on elements and free atoms, which many crystals share, are mostly left out too. Machines differ, so like runs' times can differ severalfold. K-points are counted before symmetry."], "caution": "Some of these results are doubtful; see the notes after them.", "calculated": {"the local density approximation": [{"method": "LDA", "program": "our DFT code", "notes": ["Its PAW files were made for PBE, and in tests two programs' LDA formation energies typically differed by 0.01 eV per atom, and by 0.02 in oxides."], "values": {"formation energy": -2.882}, "vCPU_hours": 0.086, "longest_run": "Our DFT code, LDA single point with band energies (9 atoms, 100 k-points, bands at 154 k-points): 18 s on 4 vCPUs (Intel Xeon)"}], "GGAs": [{"method": "BLYP", "program": "our DFT code", "caution": "Some of these results are doubtful; see the notes after them.", "values": {"formation energy": -2.797}, "vCPU_hours": 0.11, "longest_run": "Our DFT code, BLYP single point with band energies (9 atoms, 72 k-points, bands at 113 k-points): 20 s on 4 vCPUs (Intel Xeon)"}, {"method": "PBE", "program": "VASP 6.6.1", "caution": "Some of these results are doubtful; see the notes after them.", "values": {"formation energy": -2.628}}, {"method": "PBE", "program": "our DFT code", "caution": "Some of these results are doubtful; see the notes after them.", "values": {"formation energy": -2.626}, "vCPU_hours": 0.11, "longest_run": "Our DFT code, PBE relaxation (9 atoms, 80 k-points, 8 steps): 23 s on 4 vCPUs (Intel Xeon)"}, {"method": "PBEsol", "program": "our DFT code", "values": {"formation energy": -2.654}, "vCPU_hours": 0.097, "longest_run": "Our DFT code, PBEsol single point (9 atoms, 300 k-points): 21 s on 4 vCPUs (Intel Xeon)"}, {"method": "PBEsol", "program": "VASP 6.6.1", "values": {"formation energy": -2.662}}, {"method": "revPBE", "program": "our DFT code", "caution": "Some of these results are doubtful; see the notes after them.", "values": {"formation energy": -2.514}, "vCPU_hours": 0.11, "longest_run": "Our DFT code, revPBE single point with band energies (9 atoms, 72 k-points, bands at 114 k-points): 20 s on 4 vCPUs (Intel Xeon)"}, {"method": "RPBE", "program": "our DFT code", "caution": "Some of these results are doubtful; see the notes after them.", "values": {"formation energy": -2.516}, "vCPU_hours": 0.098, "longest_run": "Our DFT code, RPBE single point with band energies (9 atoms, 72 k-points, bands at 114 k-points): 20 s on 4 vCPUs (Intel Xeon)"}], "GGAs with dispersion forces": [{"method": "BEEF-vdW", "program": "VASP 6.6.1", "values": {"formation energy": -2.646}}, {"method": "optB86b-vdW", "program": "VASP 6.6.1", "values": {"formation energy": -2.757}}, {"method": "optB88-vdW", "program": "VASP 6.6.1", "values": {"formation energy": -2.849}}, {"method": "PBE+D3", "program": "our DFT code", "values": {"formation energy": -2.6}, "vCPU_hours": 0.094, "longest_run": "Our DFT code, PBE+D3 single point (9 atoms, 300 k-points): 18 s on 4 vCPUs (Intel Xeon)"}, {"method": "rev-vdW-DF2", "program": "VASP 6.6.1", "values": {"formation energy": -2.749}}, {"method": "revPBE+D3", "program": "our DFT code", "caution": "Some of these results are doubtful; see the notes after them.", "values": {"formation energy": -2.471}, "vCPU_hours": 0.12, "longest_run": "Our DFT code, revPBE+D3 relaxation (9 atoms, 100 k-points, 12 steps): 29 s on 4 vCPUs (Intel Xeon)"}, {"method": "rVV10", "program": "VASP 6.6.1", "values": {"formation energy": -2.778}}, {"method": "vdW-DF-cx", "program": "VASP 6.6.1", "values": {"formation energy": -2.692}}, {"method": "vdW-DF2", "program": "VASP 6.6.1", "values": {"formation energy": -2.944}}, {"method": "vdW-DF3-opt2", "program": "VASP 6.6.1", "values": {"formation energy": -2.779}}], "meta-GGAs": [{"method": "LAK", "program": "VASP 6.6.1", "values": {"formation energy": -2.863}, "notes_on_the_results": {"notes": ["Its formation energy is from fcc Ca (space group Fm-3m), bcc V (space group Im-3m, antiferromagnetic in LAK, unlike the real metal) and O₂ molecules."]}}, {"method": "MS2", "program": "VASP 6.6.1", "values": {"formation energy": -2.672}}, {"method": "revTPSS", "program": "VASP 6.6.1", "notes": ["In our tests this functional took one or more elements, which it isn't run on, to energies that seem too low by over 0.1 eV per atom. A compound could do the same."], "caution": "Some of these results are doubtful; see the notes after them.", "values": {"formation energy": -2.576}}, {"method": "r²SCAN", "program": "our DFT code", "values": {"formation energy": -2.817, "cohesive energy": 5.98}, "vCPU_hours": 0.086, "longest_run": "Our DFT code, r²SCAN relaxation (9 atoms, 80 k-points, 9 steps): 15 s on 4 vCPUs (Intel Xeon 6975P-C)"}, {"method": "r²SCAN", "program": "VASP 6.6.1", "values": {"formation energy": -2.83, "cohesive energy": 5.97}}, {"method": "r²SCAN", "program": "ABINIT 10.8.3", "notes": ["With this program's PAW files, the formation energies of some oxides, nitrides and fluorides lay 0.04 to 0.07 eV per atom from another program's in tests."], "values": {"formation energy": -2.782}}, {"method": "r²SCAN+D3", "program": "our DFT code", "values": {"formation energy": -2.813}, "vCPU_hours": 0.1, "longest_run": "Our DFT code, r²SCAN+D3 relaxation (9 atoms, 80 k-points, 10 steps): 16 s on 4 vCPUs (AMD EPYC)"}, {"method": "r²SCAN+D4", "program": "our DFT code", "values": {"formation energy": -2.85}, "vCPU_hours": 0.14, "longest_run": "Our DFT code, r²SCAN+D4 single point with band energies (9 atoms, 80 k-points, bands at 157 k-points): 24 s on 4 vCPUs (Intel Xeon)"}, {"method": "r²SCAN+rVV10", "program": "our DFT code", "values": {"formation energy": -2.843, "cohesive energy": 6.08}, "vCPU_hours": 0.29, "longest_run": "Our DFT code, r²SCAN+rVV10 relaxation (9 atoms, 80 k-points, 11 steps): 26 s on 16 vCPUs (Intel Xeon)"}, {"method": "SCAN", "program": "VASP 6.6.1", "values": {"formation energy": -2.851}, "notes_on_the_results": {"notes": ["Its formation energy is from fcc Ca (space group Fm-3m), bcc V (space group Im-3m, ferromagnetic in SCAN, unlike the real metal) and O₂ molecules."]}}], "functionals with a Hubbard U": [{"method": "PBE+U", "program": "our DFT code", "is_fitted_to_such_measurements": true, "notes": ["The reference energies of O₂, F₂, Cl₂ and each metal with a U, and most values of U, were fitted to measured formation enthalpies, which may have included this crystal's."], "caution": "Some of these results are doubtful; see the notes after them.", "values": {"formation energy": -2.716}, "vCPU_hours": 0.12, "longest_run": "Our DFT code, PBE+U single point (9 atoms, 300 k-points): 16 s on 4 vCPUs (Intel Xeon)"}], "hybrid functionals": [{"method": "HSE06", "program": "our DFT code", "caution": "Some of these results are doubtful; see the notes after them.", "values": {"formation energy": -2.694}, "vCPU_hours": 0.33, "longest_run": "Our DFT code, HSE06 relaxation (9 atoms, 30 k-points, 8 steps): 28 s on 16 vCPUs (AMD EPYC)", "notes_on_the_results": {"notes": ["Its formation energy is from fcc Ca (space group Fm-3m), bcc V (space group Im-3m, ferromagnetic in the lowest state that our search found in HSE06, unlike the real metal; the moments lower it by about 35 meV per atom) and O₂ molecules."]}}, {"method": "HSE06+D3", "program": "our DFT code", "values": {"formation energy": -2.639}, "vCPU_hours": 0.45, "longest_run": "Our DFT code, r²SCAN+rVV10 relaxation (9 atoms, 80 k-points, 11 steps): 26 s on 16 vCPUs (Intel Xeon)", "notes_on_the_results": {"notes": ["Its formation energy is from fcc Ca (space group Fm-3m), bcc V (space group Im-3m, ferromagnetic in the lowest state that our search found in HSE06+D3, unlike the real metal; the moments lower it by about 35 meV per atom) and O₂ molecules."]}}, {"method": "HSEsol", "program": "our DFT code", "values": {"formation energy": -2.739}, "vCPU_hours": 1.2, "longest_run": "Our DFT code, HSEsol relaxation (9 atoms, 30 k-points, 9 steps): 3.0 min on 16 vCPUs (Intel Xeon)", "notes_on_the_results": {"notes": ["Its formation energy is from fcc Ca (space group Fm-3m), bcc V (space group Im-3m, ferromagnetic in the lowest state that our search found in HSEsol, unlike the real metal) and O₂ molecules."]}}, {"method": "r²SCAN0", "program": "our DFT code", "values": {"formation energy": -2.825}, "vCPU_hours": 0.36, "longest_run": "Our DFT code, r²SCAN0 relaxation (9 atoms, 30 k-points, 6 steps): 44 s on 16 vCPUs (Intel Xeon)", "notes_on_the_results": {"notes": ["Its formation energy is from fcc Ca (space group Fm-3m), bcc V (space group Im-3m, ferromagnetic in the lowest state that our search found in r²SCAN0, unlike the real metal) and O₂ molecules."]}}]}, "without_a_value": [{"methods": ["AM05 in VASP"], "why": "It ran, and gave no value of this that we count. Its report says: Elemental O couldn't be calculated in AM05, so there is no formation energy."}, {"methods": ["r²SCAN-L in VASP"], "why": "Our set-up doesn't run it."}, {"methods": ["OFR2 in VASP"], "why": "Our set-up doesn't run it."}], "notes_on_the_results": {"notes_on_several_methods": [{"methods": ["BLYP", "PBE", "revPBE", "RPBE", "revPBE+D3", "revTPSS", "PBE+U", "HSE06"], "note": "Its relaxation moved far from the starting structure, so its bonding may differ from the real crystal's."}]}}